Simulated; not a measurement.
{"formula": "NaHF2", "space_group": "Pnnm", "property": "large polarons", "method": {"name": "r²SCAN, by Fröhlich's model and Feynman's solution of it, from the band masses, the Born charges and the vibrations at Γ", "program": "dft", "known_error": "In our tests on six simple semiconductors and halides, the electrons' coupling lay within 20% of the value that follows from measurements in five (listed by Devreese, arXiv:cond-mat/0004497) and was half of it in CuCl (whose measured phonon we took from memory), and holes, edges of d or f bands and compounds of Pb, Bi or Po weren't tested."}, "notes": ["Masses are in electron masses, at the polar phonons' energy from each band edge, and α is the Fröhlich coupling. The model leaves out short-range forces, which can trap a carrier whatever its α.", "Here k is in the reciprocal vectors of the cell that is given.", "The remaining notes are on the crystal's structure and ground state.", "The gap of a halide in r²SCAN is typically 25 to 35% too narrow, by our tests."], "caution": "Some of these results are doubtful; see the notes after them.", "values": {"electron_frohlich_coupling": 3.96, "electron_polaron_binding_meV": 361, "electron_polaron_mass_m_e": 1.5, "hole_frohlich_coupling": 19.4, "hole_polaron_binding_meV": null, "hole_polaron_mass_m_e": null, "mean_longitudinal_polar_phonon_meV": 86}, "structure": {"cell": {"a": 4.689, "b": 5.495, "c": 3.378}, "sites": [["Na", "2a", 0, 0, 0], ["H", "2c", 0, 0.5, 0], ["F", "4g", 0.1989, 0.3819, 0]], "relaxed_in": "r²SCAN", "starting_structure": "a calculated one from the Materials Cloud three-dimensional crystals database, as copied in the data set Massive Atomic Diversity"}, "ground_state": {"method": "r²SCAN", "program": "dft", "energy_above_hull_meV_per_atom": 0, "magnetic_order": "none"}, "notes_on_the_results": {"notes": ["ε∞ is 1.74 and ε₀ is 5.05, and 1/ε∞ − 1/ε₀, as a mean over directions, is 0.370. The longitudinal polar modes that screen most lie between 39 and 234 meV. One mean stands for them only roughly.", "Electrons, at Γ: the conductivity mass is 0.60, and α uses ⟨√m⟩² = 0.60. Summed over the polar modes, α is 3.96, and with a mean phonon of 86 meV the length √(ħ/2mω) is 8.6 Å. The polaron is bound by 361 meV, and its mass is 1.5.", "Holes, at a point near k = (0.41, 0, 0): the conductivity mass is 10, and α uses ⟨√m⟩² = 14, over 2 bands. Summed over the polar modes, α is 19.35, and with a mean phonon of 91 meV the length √(ħ/2mω) is 1.7 Å. The polaron is bound by 3870 meV, and its mass is 97000. With the band's anisotropy, the coupling is taken to add to the polaron's mass as α = 26.62 would in a round band. The bands' mixing, which is left out, would make the polaron heavier. By direction and band, the masses run from about 3.6 to 53 or more, so one mass stands for them only roughly. The polaron's binding and mass count as no value, since so strongly coupled a carrier may well trap itself and hop, which a large polaron's model doesn't describe."]}, "run_times": {"this_property": ["r²SCAN DFPT Γ-point phonons, permittivity and Born charges with their ground state (8 atoms, 120 k-points, further k-points of its own for the field's response): 17 s on 16 vCPUs (Intel Xeon).", "r²SCAN single point with band energies, 6 runs (8 atoms, 120 k-points): from 5 s (bands at 4 k-points) to 8 s (bands at 10 k-points) on 4 vCPUs (Intel Xeon), summing to 40 s.", "Together these used 7.2 vCPU-minutes."]}}